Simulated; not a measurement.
{"formula": "AlVMoO6", "space_group": "P4_2nm", "property": "magnetic ground state among collinear orders", "method": {"name": "r²SCAN+U (U = 1 eV on V and 2.7 eV on Mo)", "program": "dft", "known_error": "On oxides and halides with a U in our tests, it told rightly whether a magnet has a net moment or is an antiferromagnet in 158 of 184, missed measured ordered moments by 0.3 μB on average, and gave an order to 10 of 11 that really have none. Its competing phases and elements may have used one too. Put on one zero, their energies agreed within 0.13 meV per atom in nine of ten, but about one magnetic run in fifty ended in another state."}, "notes": ["The moments are spins alone, and a site's is that within a sphere whose radius is about 0.4 of its atom's shortest bond. That holds only a third to three quarters of a 4d or 5d ion's spin.", "The gap in r²SCAN+U may be too narrow, but a U on Mo or W can also open a gap in a crystal that is really a metal.", "A U can give moments to a compound with one d electron that really has none, as it does the metal SrVO₃, and VO₂, whose ions really pair."], "caution": "Some of these results are doubtful; see the notes after them.", "structure": {"cell": {"a": 4.471, "c": 8.946}, "sites": [["Al", "2a", 0, 0, 0], ["V", "2a", 0, 0, 0.3374], ["Mo", "2a", 0, 0, 0.6648], ["O", "4c", 0.1976, 0.1976, 0.1626], ["O", "4c", 0.2016, 0.2016, 0.8382], ["O", "4c", 0.2036, 0.2036, 0.4971]], "relaxed_in": "r²SCAN+U (U = 1 eV on V and 2.7 eV on Mo)", "starting_structure": "a calculated one from the Alexandria database"}, "values": {"magnetic_order": "antiferromagnetic", "kind_of_order_is_decided_in_this_method": true, "net_moment_μB_per_formula_unit": 0.0, "site_moments_μB": {"V": [0.82, -0.82], "Mo": [0.55, -0.55]}, "list_of_orders": [{"order": "the ground state's order (spins opposed in all of the Mo–V pairs at 2.97 Å, none at 3.51 Å and none of the V–V pairs at 4.46 Å)", "energy_meV_per_magnetic_atom": -2.2}, {"order": "parallel spins", "energy_meV_per_magnetic_atom": 0}, {"order": "spins opposed in all of the Mo–V pairs at 2.97 Å, half at 3.51 Å and all of the V–V pairs at 4.46 Å", "energy_meV_per_magnetic_atom": 0.1}, {"order": "Mo opposed to V (spins opposed in all of the Mo–V pairs at 2.97 Å, all at 3.51 Å and none of the V–V pairs at 4.46 Å)", "energy_meV_per_magnetic_atom": 6.3}]}, "ground_state": {"method": "r²SCAN+U", "program": "dft", "energy_above_hull_meV_per_atom": 21}, "notes_on_the_results": {"notes": ["By their coarse meshes of k-points, the list's energies can be several meV off.", "Spins are opposed in all of the Mo–V pairs at 2.93 Å and in none at 3.52 Å. The spins form (001) layers 1.5 to 2.9 Å apart, two up and two down.", "This is the lowest state found from 15 collinear starts. The list's distances and energies, per V or Mo atom, are from rougher runs with fewer k-points, on the structure relaxed from parallel spins. With the two compared states relaxed and with the full k-points, this state lies 7.6 meV per V or Mo atom below parallel spins. The list leaves out further states, from +0.2 up.", "The electrons with a U may settle in several states, and this is the lowest that a search found in this cell."]}}